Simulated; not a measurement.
{"formula": "YNi3CuAl", "space_group": "P2/m", "property": "relaxed structure and formation energy", "method": {"name": "r²SCAN", "program": "dft", "known_error": "On alloys and other crystals with few anions or none in our tests, it missed measured formation enthalpies by 0.05 eV per atom and volumes by 1.5% on average. Its competing phases and elements may have used one too. Put on one zero, their energies agreed within 0.13 meV per atom in nine of ten, but about one magnetic run in fifty ended in another state."}, "notes": ["A learned potential took the relaxation's first steps, and DFT finished it. No distortion of lower symmetry was looked for, except any that an order of spins or orbitals brings, so the crystal may be unstable against one.", "The hull is built from a list of measured and predicted phases of these elements, in the same method. Most of those were relaxed by a learned potential and then loosely by DFT, which in a few left the potential's cell as it was.", "In our tests the cohesive energies of 22 transition metals missed by 0.4 eV per atom on average, and a compound carries its elements' errors in proportion.", "The states at the Fermi level are averaged over about 0.1 eV.", "A label such as Ni1 counts that element's sites, in the structure's order.", "The formation energy is relative to hcp Y (ferromagnetic in r²SCAN, unlike the real metal; the moments lower that metal by about 40 meV per Y atom), ferromagnetic fcc Ni, fcc Cu and fcc Al.", "Our list of phases has no other structure of this formula, so none was compared."], "structure": {"cell": {"a": 4.874, "b": 4.002, "c": 4.969, "beta": 118.98}, "sites": [["Y", "1a", 0, 0, 0], ["Ni", "1f", 0, 0.5, 0.5], ["Ni", "2m", 0.3284, 0, 0.6577], ["Cu", "1e", 0.5, 0.5, 0], ["Al", "1h", 0.5, 0.5, 0.5]], "relaxed_in": "r²SCAN", "before_relaxation": {"source": "a calculated one, made by putting other elements into a structure from the Materials Project or the Crystallography Open Database and relaxing it with the learned potential PET-OMat", "space_group": "P2/m", "cell": {"a": 4.904, "b": 4.033, "c": 4.982, "beta": 118.93}, "sites": [["Y", "1a", 0, 0, 0], ["Ni", "1f", 0, 0.5, 0.5], ["Ni", "2m", 0.329, 0, 0.6579], ["Cu", "1e", 0.5, 0.5, 0], ["Al", "1h", 0.5, 0.5, 0.5]]}}, "values": {"formation_energy_eV_per_atom": -0.449, "energy_above_hull_meV_per_atom": 8, "cohesive_energy_eV_per_atom": 4.71, "band_gap_eV": 0.0, "states_at_fermi_level_per_eV_per_atom": 0.6, "unenhanced_sommerfeld_coefficient_mJ_per_K2_per_mol_of_atoms": 1.41, "density_g_per_cm3": 6.96, "volume_Å3_per_atom": 14.13, "magnetic_order": "none", "dimensions_of_bonding": 3, "is_polar": false, "nearest_neighbours_Å": {"Ni–Al": 2.44, "Cu–Al": 2.48, "Y–Ni": 2.84}, "neighbours": {"Y": "10 Ni at 2.84 to 3.19 Å, 4 Cu at 3.15 Å and 4 Al at 3.20 Å", "Ni1": "2 Al at 2.44 Å, 4 Ni at 2.44 Å, 2 Cu at 2.50 Å and 4 Y at 3.19 Å [icosahedron]", "Ni2": "2 Al at 2.44 Å, 5 Ni (2 at 2.44 and 3 at 2.79 to 2.98 Å), 2 Cu at 2.49 Å and 3 Y (1 at 2.84, 1 at 2.86 and 1 at 2.87 Å)", "Cu": "2 Al at 2.48 Å, 6 Ni (4 at 2.49 and 2 at 2.50 Å) and 4 Y at 3.15 Å [icosahedron]", "Al": "6 Ni at 2.44 Å, 2 Cu at 2.48 Å and 4 Y at 3.20 Å [icosahedron]"}, "lowest_mixture_of_other_formulas": [{"formula": "YNi4Al", "space_group": "Cmmm", "share_of_atoms": 0.6, "formation_energy_eV_per_atom": -0.492, "structure_is_by_analogy": true}, {"formula": "YCu5", "space_group": "P6/mmm", "share_of_atoms": 0.2, "formation_energy_eV_per_atom": -0.194, "structure_is_from": "the Materials Project"}, {"formula": "YNi3Al2", "space_group": "P6/mmm", "share_of_atoms": 0.2, "formation_energy_eV_per_atom": -0.611, "structure_is_by_analogy": true}], "energy_above_that_mixture_meV_per_atom": 8}, "notes_on_the_results": {"notes": ["No lower state came from starting with parallel or opposed spins."]}, "run_times": {"relaxation_and_ground_state": ["r²SCAN single point, 9 runs (6 atoms): from 9 s (392 k-points, light settings) to 36 s (1,100 k-points) on 4 vCPUs (AMD EPYC), summing to 2.5 min.", "r²SCAN single point, 5 runs (12 atoms, spin-polarised, light settings): from 12 s (200 k-points) to 16 s (180 k-points) on 16 vCPUs (AMD EPYC), summing to 68 s.", "r²SCAN relaxation, 2 runs (6 atoms, 4 steps): 11 s (504 k-points) and 15 s (1,100 k-points) on 16 vCPUs (AMD EPYC).", "r²SCAN single point with band energies (6 atoms, 560 k-points, bands at 681 k-points): 14 s on 16 vCPUs (AMD EPYC).", "Together these used 39 vCPU-minutes."]}}